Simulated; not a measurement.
{"material": "amorphous Ga₅₀Zn₂₇In₂₃ oxide", "nominal_atomic_percent": {"Ga": 21.14, "In": 9.73, "O": 57.72, "Zn": 11.42}, "how_its_cells_were_made": "The learned potential PET-MAD-S 1.6 cooled 6 melts of about 101 atoms (starting temperature 3300 to 3600 K) at 72 to 80 K/ps, with its pressure corrected to DFT's, to 45% of their starting temperature, and then to 300 K in a few ps. VASP, in r²SCAN+rVV10 without spin, then relaxed each glass's atoms and volume at 0 K. Springs kept the hot anions from pairing. So fast a quench leaves more disorder than a real glass has, and the composition may really crystallise or unmix.", "cell": "Number 4 of 6. One cell's values scatter about the glass's.", "atoms_in_the_cell": {"Ga": 20, "In": 10, "O": 56, "Zn": 11}, "structure": {"method": "A learned potential's quench, last relaxed in r²SCAN+rVV10 by our DFT code.", "cubic_cell_side_angstrom": 10.623, "positions_angstrom": {"Ga": [[8.43, 0.19, 8.12], [6.82, 9.44, 2.16], [5.64, 0.58, 4.09], [8.43, 8.86, 10.49], [6.1, 3.38, 2.51], [6.74, 7.24, 5.33], [0.27, 7.1, 0.65], [9.87, 3.26, 7.98], [5.25, 5.95, 7.82], [8.49, 10.04, 5.01], [1.08, 2.11, 2.31], [0.42, 1.36, 5.38], [3.35, 6.4, 5.03], [0.52, 6.17, 8.47], [4.85, 6.68, 2.74], [5.28, 3.8, 10.07], [2.76, 9.61, 4.69], [8.77, 7.09, 2.73], [9.36, 5.63, 5.61], [5.68, 10.13, 6.62]], "In": [[1.82, 3.67, 10.28], [8.92, 4.18, 0.16], [6.65, 6.4, 0.65], [7.8, 2.56, 5.78], [0.24, 9.42, 2.52], [1.38, 5.33, 3.08], [0.28, 8.59, 6.29], [5.42, 9.15, 9.57], [2.74, 0.8, 7.44], [4.42, 1.05, 1.36]], "O": [[0.2, 5.06, 4.75], [6.85, 9.85, 0.38], [3.03, 2.28, 9.12], [1.51, 4.67, 7.94], [0.85, 3.87, 1.69], [1.46, 10.48, 5.82], [6.8, 6.47, 7.01], [3.42, 2.37, 6.35], [1.38, 5.97, 10.31], [6.69, 10.19, 8.18], [5.13, 6.88, 4.57], [4.15, 9.71, 7.71], [8.45, 1.99, 7.84], [4.8, 2.15, 3.32], [2.78, 4.61, 4.66], [10.4, 0.83, 1.99], [1.27, 8.73, 0.69], [2.32, 7.99, 5.49], [5.69, 5.12, 2.17], [4.35, 10.34, 5.18], [6.78, 7.61, 2.5], [4.55, 7.47, 1.04], [3.0, 6.69, 3.1], [3.85, 10.15, 0.03], [8.24, 6.53, 4.45], [5.1, 10.13, 2.59], [5.66, 2.58, 0.81], [6.89, 9.05, 5.51], [4.52, 7.24, 9.02], [8.43, 2.46, 1.12], [9.55, 5.07, 8.92], [6.91, 4.73, 10.1], [2.26, 9.79, 2.98], [3.72, 6.13, 6.82], [8.94, 8.77, 1.72], [9.29, 10.34, 9.7], [10.49, 2.82, 9.8], [9.91, 8.97, 4.37], [9.3, 1.24, 4.81], [9.86, 6.81, 6.96], [7.49, 0.04, 3.41], [7.42, 3.07, 3.73], [8.79, 4.17, 6.52], [0.51, 2.52, 6.78], [1.5, 2.11, 4.07], [8.67, 5.93, 1.27], [9.29, 9.92, 6.76], [1.33, 7.85, 8.08], [7.22, 7.65, 9.67], [2.44, 1.75, 1.13], [1.28, 0.1, 8.72], [3.69, 4.56, 0.04], [5.13, 4.17, 8.25], [6.41, 1.06, 5.74], [9.86, 7.69, 9.84], [0.11, 6.97, 2.49]], "Zn": [[8.63, 1.69, 2.88], [9.61, 1.28, 0.14], [8.27, 6.51, 8.37], [2.28, 0.68, 10.17], [0.57, 9.16, 9.42], [1.36, 4.14, 6.01], [3.37, 6.43, 10.43], [3.33, 3.74, 7.72], [3.19, 7.94, 7.55], [3.39, 2.74, 4.51], [3.17, 8.88, 1.48]]}}, "density": {"method": "The volume that VASP's r²SCAN+rVV10 gave after the learned potential's quench.", "known_error": "It was 4% from the measured density (root mean square) in 45 oxide glasses and dense films.", "g_per_cm3": 5.76}, "thermal_conductivity": {"method": "Calculated by the harmonic theory of Allen and Feldman, in r²SCAN+rVV10 without spin, by our plane-wave PAW DFT code. That relaxed the cell's atoms again at its volume, to 0.003 eV/Å, and found its force constants by perturbation theory, at 500 eV and Γ. They were interpolated to 4×4×4 wavevectors, with the long-ranged forces of the Born charges. A mode's diffusivity sums its couplings to the others by the heat flux, and we gave that sum's delta function a Gaussian's standard deviation of 1.1 meV, which is four spacings of the lower half of the modes. The modes have Bose–Einstein statistics, and the structure is frozen at every temperature. Anharmonicity, the long free paths of sound waves, any electrons' heat and a film's interfaces are left out.", "known_error": "It usually reads low, and it failed its check on films. For about 55 bulk oxide glasses at room temperature, it gave a median 0.8 of the measured value, and 0.65 to 1.1 for eight in ten. About a quarter of those were measured as diffusivities, which we multiplied by our own heat capacities. For 19 oxide and nitride films the median was 0.8 too, but that range was 0.5 to 1.6, and it predicted the changes between one laboratory's films no better than assuming none. In–Zn and In–Ga–Zn oxides read 0.45 to 0.75, and no oxide of Hf or Zr could be checked. Other temperatures are nearly unchecked, and the cold values can be much lower still, as Si₃N₄'s was at 100 K.", "at_300_k_w_per_m_k": 0.771, "along_x_y_and_z_at_300_k_w_per_m_k": [0.789, 0.7, 0.823], "by_temperature_w_per_m_k": {"100 K": 0.42, "150 K": 0.559, "200 K": 0.656, "250 K": 0.724, "300 K": 0.771, "400 K": 0.828, "500 K": 0.859, "600 K": 0.878}}, "dielectric_response": {"method": "Perturbation theory in r²SCAN+rVV10 by our DFT code, on a shifted 2×2×2 mesh, with the ions' part from the harmonic modes at Γ. One soft mode can dominate that part in a cell.", "known_error": "These weren't themselves checked against measurements. In 356 oxide cells both constants were a median 2% above those of a method in VASP, whose static constant erred by about 25% against measured oxides. That one was 1.6 to 1.8 times too high for five of nine films with much La or Zr, and only 0.4 to 0.6 of the four highest measured constants, those of Nb₂O₅, SrTa₂O₆, LaLuO₃ and a bismuth borate.", "electronic_dielectric_constant": 3.93, "static_dielectric_constant": 12.6, "mean_born_charges_e": {"Ga": 2.94, "In": 3.23, "O": -2.04, "Zn": 2.11}}, "run_times": ["r²SCAN+rVV10 relaxation, perturbation theory with a field and Allen–Feldman sums in our DFT code (97 atoms): 623 s on 16 vCPUs (AMD EPYC)."]}